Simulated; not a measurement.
{"formula": "LiVF4", "space_group": "P2/c", "property": "effective masses", "method": {"name": "r²SCAN+U without spin–orbit coupling or phonons, as the bare bands' conductivity masses, averaged over each edge's carriers at 300 K", "program": "The DFT code and BoltzTraP2 26.3.1"}, "notes": ["A carrier's mass is the harmonic mean over directions.", "The distance to the next band is the least at one k-point, among the states within 0.1 eV of the edge.", "A density-of-states mass is that of one band with both spins which would hold as many carriers.", "The moments are held in their order, which a real crystal may have lost at 300 K. Another order, even of nearly the same energy, can halve or double a heavy mass.", "Values are capped at 50 mₑ. A heavier mass is only rough, and the interpolation's noise can make it far too light.", "These masses can depend strongly on the U, and with the same U two codes differed by a quarter in one of our tests. Real carriers in such a crystal may hop as small polarons, which are left out.", "Coordinates of k are in the reciprocal axes of the conventional cell.", "The remaining notes are on the crystal's structure and ground state.", "In our tests on five chlorides and bromides, the gap in r²SCAN with a U was up to 1.5 eV too narrow. We have tested no fluoride, whose gap may be several eV too narrow.", "r²SCAN+U can choose the wrong magnetic order, or give one to a crystal that really has none."], "caution": "Some of these results are doubtful; see the notes after them.", "values": {"electron_mass_mₑ": 12, "electron_masses_by_direction_mₑ": {"along b": 7.7, "at 2° from the normal to the ab plane": 9.6, "at 2° from a": "over 50"}, "electron_density_of_states_mass_mₑ": 8.5, "effective_density_of_conduction_states_at_300_K_per_cm3": 6.2e+20, "conduction_bottom_at": "zone-boundary point k = (0.5, 0, 0)", "distance_to_the_next_conduction_band_of_its_spin_eV": 0.11, "distance_to_the_conduction_bottom_of_the_other_spin_eV": 1.26, "hole_mass_mₑ": 42, "hole_masses_by_direction_mₑ": {"at 17° from c": 22, "at 17° from the normal to the bc plane": "over 50", "along b": "over 50"}, "hole_density_of_states_mass_mₑ": 25, "effective_density_of_valence_states_at_300_K_per_cm3": 3.1e+21, "valence_top_at": "near k = (0.26, 0, 0.23)", "distance_to_the_next_valence_band_of_its_spin_eV": 0.0, "distance_to_the_valence_top_of_the_other_spin_eV": "over 3"}, "structure": {"cell": {"a": 4.549, "b": 5.512, "c": 5.119, "beta": 91.97}, "sites": [["Li", "2e", 0, 0.1343, 0.25], ["V", "2f", 0.5, 0.6561, 0.25], ["F", "4g", 0.237, 0.1267, 0.5884], ["F", "4g", 0.2787, 0.3843, 0.0833]], "relaxed_in": "r²SCAN+U (U = 1 eV on V)", "starting_structure": "a calculated one from the Materials Project"}, "ground_state": {"method": "r²SCAN+U", "program": "dft", "energy_above_hull_meV_per_atom": 9, "magnetic_order": "ferromagnetic", "kind_of_order_is_decided_in_this_method": false}, "notes_on_the_results": {"notes": ["Electrons, whose edge lies at the zone-boundary point k = (0.5, 0, 0): 7.74 mₑ along b, 9.57 at 2° from the normal to the ab plane and 95 at 2° from a, with a harmonic mean of 12.3. Their density-of-states mass, that of one band with both spins which would hold as many carriers as all their valleys do, is 8.49 mₑ. At the edge's own wavevector, the next band of its spin lies 0.31 eV higher. Among the states within 0.1 eV of the edge, that vertical distance falls to about 0.11 eV. The other spin's edge lies about 1.26 eV higher.", "Holes, whose edge lies at a point near k = (0.26, 0, 0.23): 22.2 mₑ at 17° from c, 58 at 17° from the normal to the bc plane and 110 along b, with a harmonic mean of 41.9. Their density-of-states mass, that of one band with both spins which would hold as many carriers as all their valleys do, is 24.9 mₑ. At the edge's own wavevector, the next band of its spin lies 0.12 eV lower. Among the states within 0.1 eV of the edge, that vertical distance falls to zero. The other spin's edge lies about 3.18 eV lower.", "HSE06 puts the conduction bottom at Γ, so the electrons' masses may differ from these.", "HSE06 puts the valence top near k = (0.46, 0.43, 0.24), so the holes' masses may differ from these.", "The gap of these bands, 1.85 eV, is well under HSE06's, 3.59, but HSE06 can overstate the gaps of such compounds, so either may be the nearer.", "The remaining notes are on the crystal's structure and ground state.", "The crystal lies 9 meV per atom above another structure of this formula, one from the Materials Project in space group P2_1/c.", "The magnetic order is undecided, since the lowest states are too close to rank with confidence.", "The gap depends on the order: in r²SCAN+U and on the same k-points, another state, with opposed spins and no net moment, has a gap that is 0.05 eV wider."], "on_the_method": {"known_error": "We have no test on magnets or on bands as narrow as its electrons' and holes', whose masses depend strongly on the functional and the U, and whose real carriers often hop as small polarons."}}, "run_times": {"this_property": ["r²SCAN+U single point with band energies, 5 runs (12 atoms, 336 k-points, spin-polarised): from 6 s (bands at 1 k-point) to 40 s (bands at 126 k-points) on 16 vCPUs, summing to 2.0 min.", "BoltzTraP2, band interpolation and Boltzmann transport (12 atoms, 6 bands, 383 irreducible k-points): 6 s on 4 vCPUs (AMD EPYC).", "Together these used 32 vCPU-minutes."]}}